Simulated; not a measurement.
{"formula": "CsNdO2", "space_group": "P6_3/mmc", "property": "band gap under pressure", "method": {"name": "r²SCAN, from cells of slightly less and more volume with the shape and atoms relaxed, at 0 K", "program": "our DFT code", "known_error": "In our tests of r²SCAN on nine mostly stiff crystals without moments, the gap's dE/d ln V was on average 1.0 eV from the measured one and its dE/dP 7 meV per GPa, though a soft crystal's error per GPa can be many times that; none of those tests used our PAW files with 4f in the core."}, "notes": ["With 4f held in the core, the band edges are those of the other electrons, and the real crystal may have a 4f level between them.", "The remaining notes are on the crystal's structure and ground state.", "Nd is calculated as trivalent, with its 4f electrons held in the core, so their moment and levels are left out. Its PAW file is pslibrary's, regenerated with an added f projector that was set by agreement with VASP.", "The gap in r²SCAN is usually too narrow, but the 4f levels that are left out, above all Pr's and Tb's, can really lie inside a wide gap, and make the real one narrower still."], "caution": "Some of these results are doubtful; see the notes after them.", "structure": {"cell": {"a": 3.684, "c": 13.791}, "sites": [["Cs", "2c", "1/3", "2/3", 0.25], ["Nd", "2a", 0, 0, 0], ["O", "4f", "1/3", "2/3", 0.5855]], "relaxed_in": "r²SCAN", "starting_structure": "a measured one from the Crystallography Open Database"}, "values": {"gap_slope_with_pressure_meV_per_GPa": 10.5, "gap_slope_with_log_volume_eV": -0.79, "least_direct_gap_slope_with_log_volume_eV": -0.65, "hydrostatic_bulk_modulus_GPa": 75.2}, "ground_state": {"method": "r²SCAN", "program": "our DFT code", "energy_above_hull_meV_per_atom": 0, "band_gap_eV": 3.36, "magnetic_order_without_4f_moments": "none"}, "notes_on_the_results": {"notes": ["With 2% less and more volume (steps of 0.02 in ln V), and the shape and atoms relaxed, the pressure changes by +1.57 and −1.44 GPa, which is a bulk modulus of 75.2 GPa. Each 1% of volume changes a by 0.27% and c by 0.45%.", "The r²SCAN gap changes by +13 meV when squeezed and by −18 meV when stretched, so dE/d ln V is −0.79 eV and dE/dP is 10.5 meV per GPa.", "The least direct gap changes by +10 meV when squeezed and by −16 meV when stretched, so its dE/d ln V is −0.65 eV and its dE/dP is 8.6 meV per GPa. The two sides differ, so that slope is rough.", "A slope of under 1 eV in the volume is within the method's error, so even its sign is unsure.", "The remaining notes are on the crystal's structure and ground state.", "Only estimates put some other structures of this formula higher, so one may still be lower. They rest partly on a stored DFT result in VASP's r²SCAN, shifted by a fit to the scale of our DFT code's r²SCAN, and partly on a structure that a learned potential relaxed, and DFT didn't."]}, "run_times": {"this_property": ["Our DFT code, r²SCAN relaxation in a fixed cell, 5 runs (8 atoms, 300 k-points): from 9 s (1 step) to 16 s (3 steps) on 4 vCPUs (AMD EPYC), summing to 64 s.", "Our DFT code, r²SCAN single point with band energies, 3 runs (8 atoms, bands at 38 k-points): from 7 s (98 k-points) to 7 s (72 k-points) on 4 vCPUs (AMD EPYC), summing to 21 s.", "Together these used 5.7 vCPU-minutes."]}}